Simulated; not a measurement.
{"formula": "C26H36N2O2", "space_group": "P-1", "property": "effective masses", "method": {"name": "r²SCAN+rVV10 without spin–orbit coupling or phonons, as the bare bands' conductivity masses, averaged over each edge's carriers at 300 K", "program": "The DFT code and BoltzTraP2 26.3.1"}, "notes": ["A carrier's mass is the harmonic mean over directions.", "The distance to the next band is the least at one k-point, among the states within 0.1 eV of the edge.", "A density-of-states mass gives the effective density of states at 300 K, and can lie under the conductivity mass where a band isn't parabolic.", "Values are capped at 50 mₑ. A heavier mass is only rough, and the interpolation's noise can make it far too light.", "Coordinates of k are in the reciprocal axes of the conventional cell.", "The remaining notes are on the crystal's structure and ground state.", "In a crystal of molecules, the gap in r²SCAN+rVV10 was typically 35 to 45% narrower than by G₀W₀ in our tests."], "structure": {"cell": {"a": 5.228, "b": 7.395, "c": 13.481, "alpha": 84.51, "beta": 82.65, "gamma": 84.83}, "sites": [["C", "2i", 0.0161, 0.265, 0.4689], ["C", "2i", 0.0227, 0.9336, 0.5461], ["C", "2i", 0.057, 0.9531, 0.2839], ["C", "2i", 0.1462, 0.4746, 0.7834], ["C", "2i", 0.226, 0.8715, 0.1097], ["C", "2i", 0.2566, 0.8597, 0.211], ["C", "2i", 0.2972, 0.2857, 0.425], ["C", "2i", 0.3213, 0.1783, 0.3334], ["C", "2i", 0.3591, 0.3482, 0.8216], ["C", "2i", 0.3563, 0.7914, 0.9324], ["C", "2i", 0.3965, 0.3306, 0.9229], ["C", "2i", 0.3969, 0.777, 0.0411], ["C", "2i", 0.4653, 0.7485, 0.2451], ["H", "2i", -0.0092, 0.5017, 0.8436], ["H", "2i", 0.0237, 0.7043, 0.4529], ["H", "2i", 0.0496, 0.9345, 0.7572], ["H", "2i", 0.0853, 0.1425, 0.6833], ["H", "2i", 0.0636, 0.4199, 0.7234], ["H", "2i", 0.0632, 0.9563, 0.0838], ["H", "2i", 0.1139, 0.6422, 0.5735], ["H", "2i", 0.2184, 0.9476, 0.564], ["H", "2i", 0.167, 0.7472, 0.9233], ["H", "2i", 0.2195, 0.6051, 0.7523], ["H", "2i", 0.2377, 0.2607, 0.2714], ["H", "2i", 0.2607, 0.4056, 0.9751], ["H", "2i", 0.343, 0.4269, 0.4064], ["H", "2i", 0.3645, 0.9316, 0.899], ["H", "2i", 0.3806, 0.832, 0.3743], ["H", "2i", 0.4269, 0.2236, 0.4784], ["H", "2i", 0.5029, 0.7059, 0.8895], ["H", "2i", 0.52, 0.1325, 0.3055], ["O", "2i", 0.5012, 0.2692, 0.6557], ["N", "2i", 0.1691, 0.0198, 0.3666]], "relaxed_in": "r²SCAN+rVV10", "starting_structure": "a measured one from the Crystallography Open Database"}, "values": {"electron_mass_mₑ": 7.2, "electron_masses_by_direction_mₑ": {"at 11° from [110]": 4.0, "at 22° from the normal to the bc plane": 7.0, "at 4° from the normal to the ab plane": 38}, "electron_density_of_states_mass_mₑ": 7.2, "effective_density_of_conduction_states_at_300_K_per_cm3": 4.9e+20, "conduction_bottom_at": "near k = (0.07, 0.36, 0.25)", "distance_to_the_next_conduction_band_eV": 0.06, "hole_mass_mₑ": 43, "hole_masses_by_direction_mₑ": {"at 14° from the normal to the ac plane": 27, "at 13° from a": 36, "at 3° from the normal to the ab plane": "over 50"}, "hole_density_of_states_mass_mₑ": 11, "effective_density_of_valence_states_at_300_K_per_cm3": 9.5e+20, "valence_top_at": "Γ", "distance_to_the_next_valence_band_eV": 0.12}, "ground_state": {"method": "r²SCAN+rVV10", "program": "dft", "energy_above_hull_meV_per_atom": 119, "magnetic_order": "none"}, "notes_on_the_results": {"notes": ["Holes, whose edge lies at Γ: 26.9 mₑ at 14° from the normal to the ac plane, 36.1 at 13° from a and 200 at 3° from the normal to the ab plane, with a harmonic mean of 42.8. Their density-of-states mass, with all bands and valleys, is 11.3 mₑ. At the edge's own wavevector, the next band lies 0.24 eV lower. Among the states within 0.1 eV of the edge, that vertical distance falls to about 0.12 eV.", "The remaining notes are on the crystal's structure and ground state.", "Its volume ends 6% smaller than in the measured structure from which it began. The calculation leaves out thermal and zero-point expansion."], "on_the_method": {"known_error": "We have no test on crystals of molecules or on bands as narrow as its electrons' and holes', whose masses depend strongly on the functional, and whose real carriers often hop as small polarons."}}, "run_times": {"this_property": ["r²SCAN+rVV10 single point with band energies, 6 runs (66 atoms, 24 k-points): from 6 s (bands at 1 k-point) to 54 s (bands at 320 k-points) on 16 vCPUs, summing to 3.4 min.", "BoltzTraP2, band interpolation and Boltzmann transport (66 atoms, 4 bands, 430 irreducible k-points): 5 s on 4 vCPUs (AMD EPYC).", "Together these used 55 vCPU-minutes."]}}